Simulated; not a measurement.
{"formula": "CuAlSe2", "space_group": "I-42d", "property": "point defect", "of": {"defect": "Cu vacancy"}, "method": {"name": "r²SCAN supercell at one k-point, searched from several starting structures in PBEsol, corrected for its size, and set against HSE06's band edges", "program": "VASP 6.6.1, with our DFT code for the band edges and the permittivity, and pydefect 0.10.1 for the correction", "known_error": "This sort of defect wasn't checked systematically, but donors' levels deeper than 0.1 eV were 0.4 eV from measured ones on average, and anion vacancies' 0.6 eV; formation energies were 0.5 eV off for Schottky and Frenkel pairs, nearly all in halides, and a like calculation of neutral oxygen vacancies was 0.8 eV off."}, "notes": ["Charges from +1 to −1 were calculated, in a supercell of 48 atoms whose images lie 10.4 Å apart. There, at one k-point, VASP relaxed six defect structures with PBEsol, and then, with r²SCAN, the best at each charge that the defect held. A relaxation stops, often at its first step in the second functional, once it is predicted to gain under 4 meV more in the first or 8 meV in the second, and that gain is counted. One that runs out of steps may have up to 50 meV left. The size correction (after Kumagai and Oba) uses a static permittivity of 8.8 to 9.0 by axis.", "The remaining notes are on the crystal's structure and ground state.", "r²SCAN puts Cu's and Ag's filled d levels too high, so such a compound's gap is typically 0.6 to 1.1 eV too narrow, and can close."], "values": {"host_band_gap_eV": 2.28, "stable_charges": [0, -1], "transition_levels": [{"charges": "0/-1", "above_valence_band_eV": 0.11, "below_conduction_band_eV": 2.17, "kind": "shallow acceptor"}], "formation_energy_with_fermi_level_at_valence_band_top_eV": {"0": 0.52, "-1": 0.63}, "formation_energy_with_fermi_level_in_mid_gap_eV": -0.51, "growth_for_these_energies": {"favours_the_defect": "most", "chemical_potentials_from_elements_at_0_K_eV": {"Cu": -0.49}, "in_equilibrium_with": ["elemental Se", "solid CuAl₅Se₈ (structure by analogy)"]}, "opposite_growth": {"chemical_potentials_from_elements_at_0_K_eV": {"Cu": 0.0}, "in_equilibrium_with": ["elemental Cu"], "adds_to_formation_energy_eV": 0.5}}, "structure": {"cell": {"a": 5.595, "c": 11.046}, "sites": [["Cu", "4a", 0, 0, 0], ["Al", "4b", 0, 0, 0.5], ["Se", "8d", 0.2526, 0.25, 0.125]], "relaxed_in": "r²SCAN", "starting_structure": "a measured one from the Crystallography Open Database"}, "ground_state": {"method": "r²SCAN", "program": "our DFT code", "energy_above_hull_meV_per_atom": 0, "magnetic_order": "none"}, "notes_on_the_results": {"notes": ["Aligned by the mean electrostatic potential, HSE06's valence-band top lies 0.70 eV below r²SCAN's, and its conduction-band bottom 0.07 eV above r²SCAN's, whose gap is 1.51 eV with the supercell's settings. Unless it is said below, a deep level stays put while those edges move, so its depth changes by that edge's shift.", "The level (0/−1) is shallow: no deeper state of its hole was found by a search that began in PBEsol, and a hydrogen-like model with a calculated band mass of 0.65 free-electron masses binds it by roughly 0.11 eV.", "At a charge of −1, its 4 nearest Se (at first 2.42 Å away) move about 0.1 Å inwards.", "With the Fermi level less than 1.65 eV below the conduction-band bottom its energy is below zero, so it would form until it had pushed the Fermi level back."]}, "run_times": {"this_property": ["Our DFT code, r²SCAN single point (8 atoms, 75 k-points): 9 s on 4 vCPUs (Intel Xeon).", "Our DFT code, HSE06 single point with band energies (8 atoms, 75 k-points, bands at 1 k-point): 74 s on 16 vCPUs (Intel Xeon).", "Our DFT code, r²SCAN single point with band energies (8 atoms, 147 k-points, bands at 4 k-points): 14 s on 4 vCPUs (Intel Xeon).", "Our DFT code, r²SCAN DFPT Γ-point phonons, permittivity and Born charges with their ground state (8 atoms, 5×5×5 k-mesh, 6×6×6 k-mesh for the field's response in a reduced basis): 4.8 min on 16 vCPUs (Intel Xeon).", "pydefect, finite-size charge corrections, 5 runs: 2 to 3 s each on 4 vCPUs (AMD EPYC), summing to 11 s.", "Its runs, timed or not, include those on the perfect crystal, and any on an element, but not those behind its hull of competing phases."]}}